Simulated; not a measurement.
{"pair": "N–Xe", "atomic_numbers": [7, 54], "series": ["Short-range repulsion between N and another atom", "Short-range repulsion between Xe and another atom"], "about": "The energy of two neutral atoms as they're pushed together, over that of the separate atoms in the same method. It sets how an ion scatters and slows in plasma etching, sputtering and implantation. Each value is that of the lowest electronic state found with the nuclei at rest. A real collision can be too fast to stay in that state, and can eject electrons, and in a solid the neighbours change the last few eV.", "method": "All-electron calculations in PySCF, spin-unrestricted, with scalar relativity (spin-free X2C), Gaussian nuclei, density fitting and no spin–orbit coupling. The basis is Dyall's uncontracted all-electron triple-zeta one, to which we added even-tempered diffuse functions, and d and f functions in its gaps. It has no counterpoise correction. Of the functionals, r²SCAN is the main one, and only ωB97M-V has a term for dispersion.", "search": "At each distance r²SCAN searched the spins and the numbers of filled σ, π, δ and φ orbitals, in the like double-zeta basis, with real orbitals and the symmetry C2v. It moved one electron at a time, tried the neighbouring distances' configurations and orbitals, and tried opposite spins on the two atoms. The other methods ranked up to twelve of its configurations within 2 eV of its lowest, in that basis. Its own lowest few and each of theirs were then run in the triple-zeta basis, where each method gives its lowest. They all start from r²SCAN's orbitals, so they can miss a state that it puts higher or lacks, as where Hartree–Fock would part the two spins further, or slide into another of the same symmetry. No solution's stability was tested, so one may be a saddle point, and too high. For each free atom, up to eight within 2 eV were run in every method. A d-block atom was also run from every high-spin filling of its s and d orbitals, and of their hybrids. Under about 100 eV, Hartree–Fock then made a like search of its own for the pair, and gives the lower of its two results. MP2 and CCSD(T) weren't run on that search's states.", "correlated_methods": "CCSD(T) is unrestricted MP2 in the triple-zeta basis, plus the difference between CCSD(T) and MP2 in the double-zeta one, without its highest empty orbitals. For the pair it's the lowest over the configurations that are lowest in r²SCAN, ωB97M-V or MP2. A run with an amplitude over 0.6 has broken down, and isn't counted, for the pair or for an atom. CCSD(T) also needs the same Hartree–Fock determinant in both bases. So under 100 eV it isn't given where a jump in the difference between their MP2 correlation energies suggests otherwise, as at about 0.2% of points. MP2 and CCSD(T) correlate the outer 33 of the 61 electrons, and are given only at distances where a gap still lies between those and the rest. In MP2 tests of four heavy pairs that freeze shallow shells, that raised the repulsion by up to 4% at 20 to 110 eV, and by up to 16% at a few eV.", "formulas": "ZBL, Kr–C and Molière aren't calculations of this pair. They're the general screened Coulomb formulas that simulators of sputtering and implantation use, with the last two on Firsov's screening length, as in SDTrimSP's manual (Mutzke et al., report IPP 2019-02).", "numerical_checks": "A sample of 89 pairs was searched again, about twice as widely. Atoms with open d shells are the hardest to search, and there is one such atom in 39 of those pairs, and two in 14. Of the sample's 1845 distances, the second search was over 0.05 eV lower at 5 (at worst by 0.08 eV, for Mg–La at 2.2 Å, or 4% of its energy of 2.11 eV), and the first at 4 (at worst by 0.12 eV, for Br–Zr at 2 Å, or 7.1% of its energy of -1.67 eV). At 24 test geometries of 12 pairs, a much finer grid, exact integrals on the same density, and dropping fewer nearly dependent functions each moved r²SCAN's repulsion by at most 0.004 eV, and at most 0.7%.", "lab_check": "This sort of pair hasn't been checked against measurements, which we have only for pairs of noble gases. Pairs of noble gases missed our check against 26 curves of 14 pairs, which were fitted to the scattering of fast beams between 1954 and 1974, and mostly come from one review (Leonas, Sov. Phys. Usp. 15, 266 (1973)). At the middles of those curves, from 0.4 to 78 eV, r²SCAN's closest approach is off by a mean 5.4% (the mark was 5%, the signed mean is +3.7% and the worst 13%), CCSD(T)'s by 5.4% and the ZBL formula's by 9.7%. In its changes between pairs, of a mean 0.61 Å, r²SCAN is off by 21% (the mark was a third), with the right sign in 219 of the 222 over 0.1 Å.", "free_atoms_in_r²SCAN": {"N": {"spin": 3, "highest_filled_level_eV": -8.89}, "Xe": {"spin": 0, "highest_filled_level_eV": -8.59}}, "energies_eV": [{"distance_Å": 0.2, "r²SCAN": 7024.4, "LDA": 7011.4, "PBE0": 7022.5, "ωB97M-V": 7025.3, "Hartree–Fock": 7036.5, "MP2": 7028.5, "CCSD(T)": 7029.5, "ZBL": 7050.1, "Kr–C": 6853.9, "Molière": 6647.7}, {"distance_Å": 0.25, "r²SCAN": 4339.7, "LDA": 4328.8, "PBE0": 4338.3, "ωB97M-V": 4340.4, "Hartree–Fock": 4349.8, "MP2": 4342.1, "CCSD(T)": 4343.1, "ZBL": 4380.4, "Kr–C": 4284.2, "Molière": 4239.4}, {"distance_Å": 0.3, "r²SCAN": 2861.5, "LDA": 2851.5, "PBE0": 2860.5, "ωB97M-V": 2862.4, "Hartree–Fock": 2871.5, "MP2": 2863.5, "CCSD(T)": 2864.5, "ZBL": 2878.3, "Kr–C": 2833.4, "Molière": 2886.6}, {"distance_Å": 0.35, "r²SCAN": 1996.2, "LDA": 1986.7, "PBE0": 1995.4, "ωB97M-V": 1997.3, "Hartree–Fock": 2006.7, "MP2": 1998.4, "CCSD(T)": 1999.5, "ZBL": 1971.3, "Kr–C": 1950.3, "Molière": 2057.7}, {"distance_Å": 0.4, "r²SCAN": 1444.6, "LDA": 1435.8, "PBE0": 1444.1, "ωB97M-V": 1446.0, "Hartree–Fock": 1455.5, "MP2": 1447.3, "CCSD(T)": 1448.3, "ZBL": 1394.5, "Kr–C": 1383.5, "Molière": 1515.7}, {"distance_Å": 0.45, "r²SCAN": 1062.2, "LDA": 1054.2, "PBE0": 1061.7, "ωB97M-V": 1063.5, "Hartree–Fock": 1072.7, "MP2": 1064.9, "CCSD(T)": 1065.8, "ZBL": 1012.7, "Kr–C": 1005.4, "Molière": 1143.5}, {"distance_Å": 0.5, "r²SCAN": 788.2, "LDA": 781.1, "PBE0": 787.8, "ωB97M-V": 789.4, "Hartree–Fock": 798.0, "MP2": 790.7, "CCSD(T)": 791.5, "ZBL": 751.3, "Kr–C": 745.3, "Molière": 878.3}, {"distance_Å": 0.6, "r²SCAN": 451.7, "LDA": 446.1, "PBE0": 451.4, "ωB97M-V": 452.6, "Hartree–Fock": 459.6, "MP2": 453.5, "CCSD(T)": 454.2, "ZBL": 435.2, "Kr–C": 429.8, "Molière": 538.0}, {"distance_Å": 0.7, "r²SCAN": 275.5, "LDA": 271.0, "PBE0": 275.2, "ωB97M-V": 276.2, "Hartree–Fock": 282.1, "MP2": 277.0, "CCSD(T)": 277.5, "ZBL": 265.6, "Kr–C": 260.7, "Molière": 341.1}, {"distance_Å": 0.8, "r²SCAN": 176.6, "LDA": 172.8, "PBE0": 176.3, "ωB97M-V": 177.2, "Hartree–Fock": 182.3, "MP2": 177.6, "CCSD(T)": 178.1, "ZBL": 168.4, "Kr–C": 164.4, "Molière": 221.4}, {"distance_Å": 0.9, "r²SCAN": 115.9, "LDA": 112.5, "PBE0": 115.6, "ωB97M-V": 116.3, "Hartree–Fock": 120.8, "MP2": 116.3, "CCSD(T)": 117.0, "ZBL": 110.0, "Kr–C": 106.8, "Molière": 146.1}, {"distance_Å": 1.0, "r²SCAN": 74.16, "LDA": 71.3, "PBE0": 73.83, "ωB97M-V": 74.38, "Hartree–Fock": 78.6, "MP2": 74.35, "CCSD(T)": 74.88, "ZBL": 73.57, "Kr–C": 70.95, "Molière": 97.66}, {"distance_Å": 1.1, "r²SCAN": 46.71, "LDA": 44.32, "PBE0": 46.41, "ωB97M-V": 46.84, "Hartree–Fock": 50.51, "MP2": 46.83, "CCSD(T)": 47.23, "ZBL": 50.21, "Kr–C": 48.01, "Molière": 65.95}, {"distance_Å": 1.2, "r²SCAN": 29.2, "LDA": 27.17, "PBE0": 28.94, "ωB97M-V": 29.29, "Hartree–Fock": 32.57, "MP2": 29.3, "CCSD(T)": 29.62, "ZBL": 34.87, "Kr–C": 32.94, "Molière": 44.91}, {"distance_Å": 1.3, "r²SCAN": 18.25, "LDA": 16.49, "PBE0": 18.04, "ωB97M-V": 18.33, "Hartree–Fock": 21.36, "MP2": 18.39, "CCSD(T)": 18.63, "ZBL": 24.6, "Kr–C": 22.86, "Molière": 30.8}, {"distance_Å": 1.4, "r²SCAN": 11.51, "LDA": 9.94, "PBE0": 11.33, "ωB97M-V": 11.6, "Hartree–Fock": 14.45, "MP2": 11.7, "CCSD(T)": 11.87, "ZBL": 17.6, "Kr–C": 16.0, "Molière": 21.25}, {"distance_Å": 1.5, "r²SCAN": 7.391, "LDA": 5.98, "PBE0": 7.251, "ωB97M-V": 7.5, "Hartree–Fock": 10.22, "MP2": 7.642, "CCSD(T)": 7.764, "ZBL": 12.76, "Kr–C": 11.28, "Molière": 14.74}, {"distance_Å": 1.6, "r²SCAN": 4.919, "LDA": 3.63, "PBE0": 4.81, "ωB97M-V": 5.042, "Hartree–Fock": 7.679, "MP2": 5.206, "CCSD(T)": 5.3, "ZBL": 9.364, "Kr–C": 8.004, "Molière": 10.26}, {"distance_Å": 1.8, "r²SCAN": 2.647, "LDA": 1.54, "PBE0": 2.576, "ωB97M-V": 2.766, "Hartree–Fock": 5.255, "MP2": 2.982, "CCSD(T)": 3.019, "ZBL": 5.21, "Kr–C": 4.085, "Molière": 5.036}, {"distance_Å": 2.0, "r²SCAN": 2.029, "LDA": 1.066, "PBE0": 1.973, "ωB97M-V": 2.099, "Hartree–Fock": 3.851, "MP2": 2.435, "CCSD(T)": 2.358, "ZBL": 3.012, "Kr–C": 2.115, "Molière": 2.502}, {"distance_Å": 2.2, "r²SCAN": 1.34, "LDA": 0.75, "PBE0": 1.364, "ωB97M-V": 1.509, "Hartree–Fock": 2.354, "MP2": 1.662, "CCSD(T)": 1.651, "ZBL": 1.797, "Kr–C": 1.108, "Molière": 1.255}, {"distance_Å": 2.4, "r²SCAN": 0.725, "LDA": 0.275, "PBE0": 0.744, "ωB97M-V": 0.826, "Hartree–Fock": 1.381, "MP2": 0.92, "CCSD(T)": 0.926, "ZBL": 1.101, "Kr–C": 0.585, "Molière": 0.635}, {"distance_Å": 2.6, "r²SCAN": 0.376, "LDA": 0.043, "PBE0": 0.39, "ωB97M-V": 0.426, "Hartree–Fock": 0.785, "MP2": 0.481, "CCSD(T)": 0.496, "ZBL": 0.688, "Kr–C": 0.311, "Molière": 0.324}, {"distance_Å": 2.8, "r²SCAN": 0.183, "LDA": -0.055, "PBE0": 0.196, "ωB97M-V": 0.203, "Hartree–Fock": 0.437, "MP2": 0.235, "CCSD(T)": 0.252, "ZBL": 0.438, "Kr–C": 0.167, "Molière": 0.166}, {"distance_Å": 3.0, "r²SCAN": 0.082, "LDA": -0.085, "PBE0": 0.093, "ωB97M-V": 0.085, "Hartree–Fock": 0.239, "MP2": 0.103, "CCSD(T)": 0.121, "ZBL": 0.282, "Kr–C": 0.09, "Molière": 0.085}, {"distance_Å": 3.25, "r²SCAN": 0.023, "LDA": -0.081, "PBE0": 0.031, "ωB97M-V": 0.018, "Hartree–Fock": 0.111, "MP2": 0.026, "CCSD(T)": 0.044, "ZBL": 0.165, "Kr–C": 0.042, "Molière": 0.038}], "closest_approach": {"about": "The turning point of a head-on collision with that energy in the centre-of-mass frame, by interpolating each method's energies.", "values": [{"energy_eV": 1, "distance_Å": {"r²SCAN": 2.301, "LDA": 2.039, "PBE0": 2.309, "ωB97M-V": 2.341, "Hartree–Fock": 2.515, "MP2": 2.373, "CCSD(T)": 2.375, "ZBL": 2.44, "Kr–C": 2.232, "Molière": 2.267}, "formulas'_errors_in_%_of_r²SCAN's_distance": {"ZBL": 6.1, "Kr–C": -3.0, "Molière": -1.5}, "of_the_methods_but_Hartree–Fock": {"spread_in_%_of_r²SCAN's_distance": 14.6, "against_ZBL": "all stop the atoms closer together"}}, {"energy_eV": 3, "distance_Å": {"r²SCAN": 1.746, "LDA": 1.64, "PBE0": 1.737, "ωB97M-V": 1.763, "Hartree–Fock": 2.107, "MP2": 1.796, "CCSD(T)": 1.804, "ZBL": 2.001, "Kr–C": 1.893, "Molière": 1.948}, "formulas'_errors_in_%_of_r²SCAN's_distance": {"ZBL": 14.6, "Kr–C": 8.4, "Molière": 11.5}, "of_the_methods_but_Hartree–Fock": {"spread_in_%_of_r²SCAN's_distance": 9.4, "against_ZBL": "all stop the atoms closer together"}}, {"energy_eV": 10, "distance_Å": {"r²SCAN": 1.431, "LDA": 1.399, "PBE0": 1.427, "ωB97M-V": 1.433, "Hartree–Fock": 1.507, "MP2": 1.436, "CCSD(T)": 1.439, "ZBL": 1.578, "Kr–C": 1.535, "Molière": 1.607}, "formulas'_errors_in_%_of_r²SCAN's_distance": {"ZBL": 10.3, "Kr–C": 7.3, "Molière": 12.3}, "of_the_methods_but_Hartree–Fock": {"spread_in_%_of_r²SCAN's_distance": 2.8, "against_ZBL": "all stop the atoms closer together"}}, {"energy_eV": 30, "distance_Å": {"r²SCAN": 1.194, "LDA": 1.18, "PBE0": 1.192, "ωB97M-V": 1.195, "Hartree–Fock": 1.219, "MP2": 1.195, "CCSD(T)": 1.197, "ZBL": 1.243, "Kr–C": 1.225, "Molière": 1.307}, "formulas'_errors_in_%_of_r²SCAN's_distance": {"ZBL": 4.1, "Kr–C": 2.6, "Molière": 9.4}, "of_the_methods_but_Hartree–Fock": {"spread_in_%_of_r²SCAN's_distance": 1.5, "against_ZBL": "all stop the atoms closer together"}}, {"energy_eV": 100, "distance_Å": {"r²SCAN": 0.934, "LDA": 0.926, "PBE0": 0.933, "ωB97M-V": 0.934, "Hartree–Fock": 0.944, "MP2": 0.934, "CCSD(T)": 0.936, "ZBL": 0.923, "Kr–C": 0.916, "Molière": 0.994}, "formulas'_errors_in_%_of_r²SCAN's_distance": {"ZBL": -1.1, "Kr–C": -1.9, "Molière": 6.5}, "of_the_methods_but_Hartree–Fock": {"spread_in_%_of_r²SCAN's_distance": 1.0, "against_ZBL": "all stop the atoms farther apart"}}, {"energy_eV": 300, "distance_Å": {"r²SCAN": 0.682, "LDA": 0.679, "PBE0": 0.682, "ωB97M-V": 0.682, "Hartree–Fock": 0.687, "MP2": 0.683, "CCSD(T)": 0.683, "ZBL": 0.674, "Kr–C": 0.671, "Molière": 0.729}, "formulas'_errors_in_%_of_r²SCAN's_distance": {"ZBL": -1.1, "Kr–C": -1.6, "Molière": 6.9}, "of_the_methods_but_Hartree–Fock": {"spread_in_%_of_r²SCAN's_distance": 0.7, "against_ZBL": "all stop the atoms farther apart"}}, {"energy_eV": 1000, "distance_Å": {"r²SCAN": 0.46, "LDA": 0.4587, "PBE0": 0.4599, "ωB97M-V": 0.4602, "Hartree–Fock": 0.4617, "MP2": 0.4604, "CCSD(T)": 0.4606, "ZBL": 0.452, "Kr–C": 0.4509, "Molière": 0.475}, "formulas'_errors_in_%_of_r²SCAN's_distance": {"ZBL": -1.7, "Kr–C": -2.0, "Molière": 3.3}, "of_the_methods_but_Hartree–Fock": {"spread_in_%_of_r²SCAN's_distance": 0.4, "against_ZBL": "all stop the atoms farther apart"}}, {"energy_eV": 3000, "distance_Å": {"r²SCAN": 0.2939, "LDA": 0.2935, "PBE0": 0.2939, "ωB97M-V": 0.294, "Hartree–Fock": 0.2944, "MP2": 0.294, "CCSD(T)": 0.2941, "ZBL": 0.2948, "Kr–C": 0.2928, "Molière": 0.2947}, "formulas'_errors_in_%_of_r²SCAN's_distance": {"ZBL": 0.3, "Kr–C": -0.4, "Molière": 0.3}, "of_the_methods_but_Hartree–Fock": {"spread_in_%_of_r²SCAN's_distance": 0.2, "against_ZBL": "all stop the atoms closer together"}}]}, "momentum_transfer_cross_section": {"about": "The classical scattering integral of 1 − cos θ over the impact area, at that energy in the centre-of-mass frame, by our own quadrature. A calculated curve counts only where it's positive, so the pair's attraction is left out. The nuclear stopping is the energy that the moving atom loses to one at rest, integrated over the impact area, and so is that area times half its loss in a head-on collision. It's for the elements' mean masses, and leaves out electronic stopping.", "values": [{"energy_eV": 100, "area_Å²": {"r²SCAN": 3.2, "LDA": 3.16, "PBE0": 3.19, "ωB97M-V": 3.2, "Hartree–Fock": 3.27, "MP2": 3.2, "CCSD(T)": 3.21, "ZBL": 3.23, "Kr–C": 3.18, "Molière": 3.7}, "formulas'_errors_in_%_of_r²SCAN's_area": {"ZBL": 0.9, "Kr–C": -0.8, "Molière": 15.7}, "nuclear_stopping": {"N on Xe": {"energy_in_the_laboratory_eV": 111, "eV_Å²": {"r²SCAN": 61.7, "ZBL": 62.3}}, "Xe on N": {"energy_in_the_laboratory_eV": 1037, "eV_Å²": {"r²SCAN": 578.0, "ZBL": 584.0}}}}, {"energy_eV": 300, "area_Å²": {"r²SCAN": 1.85, "LDA": 1.83, "PBE0": 1.85, "ωB97M-V": 1.85, "Hartree–Fock": 1.87, "MP2": 1.85, "CCSD(T)": 1.85, "ZBL": 1.79, "Kr–C": 1.77, "Molière": 2.1}, "formulas'_errors_in_%_of_r²SCAN's_area": {"ZBL": -3.2, "Kr–C": -4.2, "Molière": 13.7}, "nuclear_stopping": {"N on Xe": {"energy_in_the_laboratory_eV": 332, "eV_Å²": {"r²SCAN": 107.0, "ZBL": 103.0}}, "Xe on N": {"energy_in_the_laboratory_eV": 3112, "eV_Å²": {"r²SCAN": 1000.0, "ZBL": 970.0}}}}, {"energy_eV": 1000, "area_Å²": {"r²SCAN": 0.873, "LDA": 0.868, "PBE0": 0.873, "ωB97M-V": 0.874, "Hartree–Fock": 0.88, "MP2": 0.875, "CCSD(T)": 0.876, "ZBL": 0.845, "Kr–C": 0.84, "Molière": 0.966}, "formulas'_errors_in_%_of_r²SCAN's_area": {"ZBL": -3.2, "Kr–C": -3.8, "Molière": 10.6}, "nuclear_stopping": {"N on Xe": {"energy_in_the_laboratory_eV": 1107, "eV_Å²": {"r²SCAN": 168.0, "ZBL": 163.0}}, "Xe on N": {"energy_in_the_laboratory_eV": 10373, "eV_Å²": {"r²SCAN": 1580.0, "ZBL": 1530.0}}}}, {"energy_eV": 3000, "area_Å²": {"r²SCAN": 0.388, "LDA": 0.386, "PBE0": 0.388, "ωB97M-V": 0.388, "Hartree–Fock": 0.39, "MP2": 0.388, "CCSD(T)": 0.389, "ZBL": 0.381, "Kr–C": 0.378, "Molière": 0.402}, "formulas'_errors_in_%_of_r²SCAN's_area": {"ZBL": -1.7, "Kr–C": -2.5, "Molière": 3.7}, "nuclear_stopping": {"N on Xe": {"energy_in_the_laboratory_eV": 3320, "eV_Å²": {"r²SCAN": 224.0, "ZBL": 221.0}}, "Xe on N": {"energy_in_the_laboratory_eV": 31120, "eV_Å²": {"r²SCAN": 2100.0, "ZBL": 2070.0}}}}]}, "electronic_states": {"about": "In r²SCAN. The screening is the energy as a share of the bare nuclei's repulsion. The spin is the excess of electrons with one spin over those with the other, or 2S. Where S² is well over S(S + 1), the determinant mixes several spin states, and its spin needn't be the true ground state's. Other methods' spins are given where their lowest configuration's differs. A dipole is positive if the second atom's end is. The next configuration's energy is over the lowest's, and is given only where one that was run lies within 1 eV. It has to differ in its numbers of σ, π, δ or φ electrons, or of doubly filled orbitals.", "values": [{"distance_Å": 0.2, "screening": 0.258, "electrons": "25 σ, 28 π, 8 δ", "spin": 1, "S²": 0.75, "highest_filled_level_eV": -2.44, "dipole_D": 3.82, "starts_tried": 7}, {"distance_Å": 0.25, "screening": 0.199, "electrons": "25 σ, 28 π, 8 δ", "spin": 1, "S²": 0.75, "highest_filled_level_eV": -2.56, "dipole_D": 3.48, "starts_tried": 8}, {"distance_Å": 0.3, "screening": 0.158, "electrons": "25 σ, 28 π, 8 δ", "spin": 1, "S²": 0.75, "highest_filled_level_eV": -2.87, "dipole_D": 2.82, "starts_tried": 8}, {"distance_Å": 0.35, "screening": 0.128, "electrons": "25 σ, 28 π, 8 δ", "spin": 1, "S²": 0.75, "highest_filled_level_eV": -3.47, "dipole_D": 1.82, "starts_tried": 5}, {"distance_Å": 0.4, "screening": 0.106, "electrons": "25 σ, 28 π, 8 δ", "spin": 1, "S²": 0.75, "highest_filled_level_eV": -3.74, "dipole_D": 1.6, "starts_tried": 6}, {"distance_Å": 0.45, "screening": 0.0878, "electrons": "25 σ, 28 π, 8 δ", "spin": 1, "S²": 0.75, "highest_filled_level_eV": -3.4, "dipole_D": 2.32, "starts_tried": 7}, {"distance_Å": 0.5, "screening": 0.0724, "electrons": "25 σ, 28 π, 8 δ", "spin": 1, "S²": 0.76, "highest_filled_level_eV": -3.08, "dipole_D": 2.88, "starts_tried": 8}, {"distance_Å": 0.6, "screening": 0.0498, "electrons": "25 σ, 28 π, 8 δ", "spin": 1, "S²": 0.76, "highest_filled_level_eV": -2.75, "dipole_D": 0.86, "starts_tried": 8}, {"distance_Å": 0.7, "screening": 0.0354, "electrons": "25 σ, 28 π, 8 δ", "spin": 1, "S²": 0.75, "highest_filled_level_eV": -2.56, "dipole_D": -3.34, "starts_tried": 7}, {"distance_Å": 0.8, "screening": 0.026, "electrons": "25 σ, 28 π, 8 δ", "spin": 1, "S²": 0.75, "highest_filled_level_eV": -4.22, "dipole_D": -2.27, "starts_tried": 6}, {"distance_Å": 0.9, "screening": 0.0192, "electrons": "25 σ, 28 π, 8 δ", "spin": 1, "S²": 0.75, "highest_filled_level_eV": -4.82, "dipole_D": -1.86, "next_configuration_eV": 0.05, "starts_tried": 6}, {"distance_Å": 1.0, "screening": 0.0136, "electrons": "26 σ, 27 π, 8 δ", "spin": 1, "S²": 0.75, "highest_filled_level_eV": -4.6, "dipole_D": 0.54, "starts_tried": 6}, {"distance_Å": 1.1, "screening": 0.00944, "electrons": "26 σ, 27 π, 8 δ", "spin": 1, "S²": 0.75, "highest_filled_level_eV": -4.52, "dipole_D": 1.4, "starts_tried": 6}, {"distance_Å": 1.2, "screening": 0.00644, "electrons": "26 σ, 27 π, 8 δ", "spin": 1, "S²": 0.75, "highest_filled_level_eV": -4.53, "dipole_D": 2.05, "starts_tried": 6}, {"distance_Å": 1.3, "screening": 0.00436, "electrons": "26 σ, 27 π, 8 δ", "spin": 1, "S²": 0.76, "highest_filled_level_eV": -4.56, "dipole_D": 2.54, "starts_tried": 6}, {"distance_Å": 1.4, "screening": 0.00296, "electrons": "26 σ, 27 π, 8 δ", "spin": 1, "S²": 0.76, "highest_filled_level_eV": -4.59, "dipole_D": 2.89, "starts_tried": 7}, {"distance_Å": 1.5, "screening": 0.00204, "electrons": "26 σ, 27 π, 8 δ", "spin": 1, "S²": 0.76, "highest_filled_level_eV": -4.61, "dipole_D": 3.14, "starts_tried": 8}, {"distance_Å": 1.6, "screening": 0.00145, "electrons": "26 σ, 27 π, 8 δ", "spin": 1, "S²": 0.76, "highest_filled_level_eV": -4.62, "dipole_D": 3.31, "starts_tried": 8}, {"distance_Å": 1.8, "screening": 0.000875, "electrons": "26 σ, 27 π, 8 δ", "spin": 1, "S²": 0.76, "highest_filled_level_eV": -4.63, "dipole_D": 3.47, "starts_tried": 8}, {"distance_Å": 2.0, "screening": 0.000746, "electrons": "26 σ, 27 π, 8 δ", "spin": 1, "S²": 0.76, "highest_filled_level_eV": -4.67, "dipole_D": 3.46, "spin_in_other_methods": {"Hartree–Fock": 3}, "next_configuration_eV": 0.36, "starts_tried": 9}, {"distance_Å": 2.2, "screening": 0.000542, "electrons": "27 σ, 26 π, 8 δ", "spin": 3, "S²": 3.76, "highest_filled_level_eV": -5.3, "dipole_D": 1.12, "next_configuration_eV": 0.69, "starts_tried": 8}, {"distance_Å": 2.4, "screening": 0.00032, "electrons": "27 σ, 26 π, 8 δ", "spin": 3, "S²": 3.76, "highest_filled_level_eV": -6.18, "dipole_D": 0.88, "starts_tried": 8}, {"distance_Å": 2.6, "screening": 0.00018, "electrons": "27 σ, 26 π, 8 δ", "spin": 3, "S²": 3.76, "highest_filled_level_eV": -6.89, "dipole_D": 0.62, "starts_tried": 7}, {"distance_Å": 2.8, "screening": 9.43e-05, "electrons": "27 σ, 26 π, 8 δ", "spin": 3, "S²": 3.76, "highest_filled_level_eV": -7.41, "dipole_D": 0.4, "starts_tried": 7}, {"distance_Å": 3.0, "screening": 4.51e-05, "electrons": "27 σ, 26 π, 8 δ", "spin": 3, "S²": 3.76, "highest_filled_level_eV": -7.78, "dipole_D": 0.25, "starts_tried": 7}, {"distance_Å": 3.25, "screening": 1.37e-05, "electrons": "27 σ, 26 π, 8 δ", "spin": 3, "S²": 3.75, "highest_filled_level_eV": -8.1, "dipole_D": 0.13, "starts_tried": 7}]}, "convergence_with_the_basis": [{"distance_Å": 0.3, "r²SCAN_eV": {"double_zeta": 2879.7, "triple_zeta": 2861.5, "quadruple_zeta": 2859.5}, "triple_over_quadruple_in_%": 0.1}, {"distance_Å": 0.7, "r²SCAN_eV": {"double_zeta": 280.5, "triple_zeta": 275.5, "quadruple_zeta": 275.0}, "triple_over_quadruple_in_%": 0.2}, {"distance_Å": 1.2, "r²SCAN_eV": {"double_zeta": 29.82, "triple_zeta": 29.2, "quadruple_zeta": 29.11}, "triple_over_quadruple_in_%": 0.3}, {"distance_Å": 1.8, "r²SCAN_eV": {"double_zeta": 2.75, "triple_zeta": 2.647, "quadruple_zeta": 2.62}, "triple_over_quadruple_in_%": 1.0}], "against_VASP": {"about": "How close VASP's PAW files can come. These are other runs than those above: r²SCAN without spin and with Fermi smearing of 0.3 eV, for the pair and its atoms, so that both codes treat spin and occupations alike. The values are free energies. VASP had its PBE-made files, a cubic box of 11 Å and the stated cutoff. Its error is against PySCF with all electrons, and includes those of its frozen cores, its overlapping spheres, its cutoff and its box, and that of PySCF's basis. The box's reached 3.5% in tests with Cs, at 3 eV. VASP's error is given as a percentage only where the all-electron repulsion is over 3 eV. A null is a run that didn't converge or finish, as VASP's may not where its spheres overlap far.", "values": [{"distance_Å": 0.8, "all_electrons_eV": 173.6, "VASP_eV": {"N and Xe at 400 eV": 207.3, "N_h_GW and Xe_sv_GW at 900 eV": 183.7}, "error_in_%": {"N and Xe at 400 eV": 19.4, "N_h_GW and Xe_sv_GW at 900 eV": 5.8}}, {"distance_Å": 0.9, "all_electrons_eV": 112.4, "VASP_eV": {"N and Xe at 400 eV": 136.8, "N_h_GW and Xe_sv_GW at 900 eV": 117.1}, "error_in_%": {"N and Xe at 400 eV": 21.6, "N_h_GW and Xe_sv_GW at 900 eV": 4.1}}, {"distance_Å": 1.0, "all_electrons_eV": 70.83, "VASP_eV": {"N and Xe at 400 eV": 87.69, "N_h_GW and Xe_sv_GW at 900 eV": 73.11}, "error_in_%": {"N and Xe at 400 eV": 23.8, "N_h_GW and Xe_sv_GW at 900 eV": 3.2}}, {"distance_Å": 1.1, "all_electrons_eV": 43.38, "VASP_eV": {"N and Xe at 400 eV": 54.73, "N_h_GW and Xe_sv_GW at 900 eV": 44.34}, "error_in_%": {"N and Xe at 400 eV": 26.2, "N_h_GW and Xe_sv_GW at 900 eV": 2.2}}, {"distance_Å": 1.2, "all_electrons_eV": 25.88, "VASP_eV": {"N and Xe at 400 eV": 33.29, "N_h_GW and Xe_sv_GW at 900 eV": 26.25}, "error_in_%": {"N and Xe at 400 eV": 28.6, "N_h_GW and Xe_sv_GW at 900 eV": 1.4}}, {"distance_Å": 1.3, "all_electrons_eV": 14.97, "VASP_eV": {"N and Xe at 400 eV": 19.73, "N_h_GW and Xe_sv_GW at 900 eV": 15.1}, "error_in_%": {"N and Xe at 400 eV": 31.8, "N_h_GW and Xe_sv_GW at 900 eV": 0.9}}, {"distance_Å": 1.4, "all_electrons_eV": 8.27, "VASP_eV": {"N and Xe at 400 eV": 11.33, "N_h_GW and Xe_sv_GW at 900 eV": 8.318}, "error_in_%": {"N and Xe at 400 eV": 37.0, "N_h_GW and Xe_sv_GW at 900 eV": 0.6}}, {"distance_Å": 1.5, "all_electrons_eV": 4.217, "VASP_eV": {"N and Xe at 400 eV": 6.194, "N_h_GW and Xe_sv_GW at 900 eV": 4.227}, "error_in_%": {"N and Xe at 400 eV": 46.9, "N_h_GW and Xe_sv_GW at 900 eV": 0.2}}, {"distance_Å": 1.6, "all_electrons_eV": 1.812, "VASP_eV": {"N and Xe at 400 eV": 3.099, "N_h_GW and Xe_sv_GW at 900 eV": 1.803}}, {"distance_Å": 1.8, "all_electrons_eV": -0.33, "VASP_eV": {"N and Xe at 400 eV": 0.216, "N_h_GW and Xe_sv_GW at 900 eV": -0.349}}, {"distance_Å": 2.0, "all_electrons_eV": -0.849, "VASP_eV": {"N and Xe at 400 eV": -0.614, "N_h_GW and Xe_sv_GW at 900 eV": -0.863}}]}, "run_times": ["a free atom's levels in PySCF, in r²SCAN and then Hartree–Fock, to choose its frozen core, 2 runs (1 atoms): 2 to 4 s each on 16 vCPUs (AMD EPYC).", "all-electron runs of a free atom in PySCF: a search of its configurations in r²SCAN, and then LDA, PBE0, ωB97M-V, Hartree–Fock, MP2 and CCSD(T), 2 runs (1 atoms): 9 to 53 s each on 16 vCPUs (AMD EPYC).", "all-electron runs of the pair at each distance in PySCF: a search of its configurations in r²SCAN, and then LDA, PBE0, ωB97M-V, Hartree–Fock, MP2 and CCSD(T) (2 atoms): 2,139 s on 32 vCPUs (Intel Xeon).", "a search of the pair's configurations, in all-electron Hartree–Fock in PySCF (2 atoms): 400 s on 16 vCPUs (AMD EPYC).", "all-electron r²SCAN single points without spin in PySCF, of the pair and its atoms (2 atoms): 67 s on 16 vCPUs (AMD EPYC)."]}